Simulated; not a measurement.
{"formula": "CmIr2P2", "space_group": "P4/nmm", "property": "magnetic ground state among collinear orders", "method": {"name": "r²SCAN", "program": "dft", "known_error": "On compounds of Ce, Yb and the actinides in our tests, it told rightly whether a magnet has a net moment or is an antiferromagnet in 29 of 41, and gave moments to 30 of 43 that have no magnetic order."}, "notes": ["The moments are spins alone, and a site's is that within a sphere whose radius is about 0.4 of its atom's shortest bond.", "The values with spin–orbit coupling rest on a further run, with no atom moved and the spins started along c. All the others leave it out.", "Nearly all the compounds of Cm from which the hull is built are copies of like elements' compounds, so a missing competing phase is likelier than usual.", "r²SCAN can choose the wrong magnetic order in a metal."], "caution": "Some of these results are doubtful; see the notes after them.", "structure": {"origin_choice": 2, "cell": {"a": 4.14, "c": 9.537}, "sites": [["Cm", "2c", 0.25, 0.25, 0.2581], ["Ir", "2a", 0.75, 0.25, 0], ["Ir", "2c", 0.25, 0.25, 0.6134], ["P", "2b", 0.75, 0.25, 0.5], ["P", "2c", 0.25, 0.25, 0.8595]], "relaxed_in": "r²SCAN", "starting_structure": "a calculated one, made by putting other elements into a structure from the Materials Project or the Crystallography Open Database, with its cell estimated from like compounds, by learned potentials and a fit to DFT's volumes"}, "values": {"magnetic_order": "antiferromagnetic", "kind_of_order_is_decided_in_this_method": true, "net_moment_μB_per_formula_unit": 0.0, "site_moments_μB": {"Cm": [6.8, -6.8]}, "with_spin_orbit": {"sizes_of_spin_moments_μB": {"Cm": 6.63}}, "without_it_on_the_same_k_points": {"sizes_of_spin_moments_μB": {"Cm": 6.8}}, "list_of_orders": [{"order": "the ground state's order (spins opposed in none of the Cm–Cm pairs at 4.14 Å, none at 5.47 Å and all at 5.73 Å)", "energy_meV_per_magnetic_atom": -4.6}, {"order": "spins opposed in none of the Cm–Cm pairs at 4.14 Å, all at 5.47 Å and all at 5.73 Å", "energy_meV_per_magnetic_atom": -4.4}, {"order": "parallel spins", "energy_meV_per_magnetic_atom": 0}, {"order": "spins opposed in none of the Cm–Cm pairs at 4.14 Å, all at 5.47 Å and none at 5.73 Å", "energy_meV_per_magnetic_atom": 3.1}, {"order": "spins opposed in all of the Cm–Cm pairs at 4.14 Å, half at 5.47 Å and half at 5.73 Å", "energy_meV_per_magnetic_atom": 8.4}]}, "ground_state": {"method": "r²SCAN", "program": "dft", "energy_above_hull_meV_per_atom": 0}, "notes_on_the_results": {"notes": ["By their coarse meshes of k-points, the list's energies can be several meV off.", "Spins are parallel out to 5.46 Å, and opposed in all of the Cm–Cm pairs at 5.73 Å and in none at 5.85 Å. The spins form (001) layers 4.6 to 4.9 Å apart, two up and two down.", "This is the lowest state found from six collinear starts. The list's distances and energies, per Cm, are from rougher runs with fewer k-points, on the structure relaxed from parallel spins. With the two compared states relaxed and with the full k-points, this state lies 6.5 meV per Cm below parallel spins. The list leaves out further states, from +3.6 up."]}}